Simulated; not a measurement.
{"material": "amorphous SiO₂/largely crystalline HfO₂ with an oxide layer of 75% B and 25% Lu", "family": "dipole layers between amorphous silica and largely crystalline hafnia", "design": {"dopant": "Lu", "codopant": "B", "share": 75}, "added_cations_1e14_per_cm2": {"B": 5.44, "Lu": 1.81}, "method": "Learned potentials made this structure. NEP89 quenched the two films, and PET-MAD relaxed them, and then, with every mass set to 25 u, melted the middle of the stack at 5000 K, held it at 3200 K for 4.5 ps, cooled it to 1400 K in 9 ps and then to 100 K, and relaxed it. r²SCAN at 500 eV (PAW, Γ point, dipole correction) then relaxed it for up to 12 steps, towards 0.12 eV/Å. Atoms tagged 0 stayed where the potentials put them, and those tagged 2 moved as one body. The undoped stacks' and crystalline oxides' values were calculated beforehand in the DFT code, with the same PAW files. A threshold shift is the vacuum step of a blank, which is the same stack with a layer of HfO₂, less this stack's.", "check_against_measurements": "This method missed its check: for six elements, differences between mean shifts were 0.32 V off, where 0.25 was allowed and predicting no change gives 0.44. That supports a large change's direction, and not its size. The other quantities are unchecked. No measured shift was compared for B. No measured shift was compared for Lu.", "limits": "There is no silicon channel, gate metal or fixed charge, and the layer was put at the interface by hand. The potentials have no explicit long-range electrostatics. PET-MAD's energies favour large dipoles more than r²SCAN's do, so it probably exaggerates differences between layers. The slab's free faces can set its gap. The melt's height is fixed by an assumed volume for each oxide, which the added thickness mostly repeats.", "note": "This is one small glass. Its step scatters from glass to glass by 0.6 to 1.2 V, depending on the layer, so only the mean of many is a prediction. A state's shares are as the DFT code divides it among the atoms, and another division would give other shares.", "zero_of_the_shifts": "The blank only adds HfO₂ to HfO₂, which should shift nothing, yet its vacuum step lies 0.26 ± 0.05 V from that of the stack with no layer, for an unknown cause. So the zero of these shifts is unsure by about that much, and those from the blank were mostly more negative than the measured ones. This layer's mean shift is negative from the blank and positive from the stack with no layer, so the calculation doesn't show which way it moves a threshold.", "threshold_shift_of_all_cells_V": {"mean": -0.133, "standard_error": 0.079, "cells": 128, "mean_from_the_stack_with_no_layer": 0.132}, "r2SCAN": {"vacuum_step_hafnia_less_silica_eV": -0.409, "slab_gap_eV": 4.527, "highest_filled_state_shares": {"Si": 0.0, "O": 0.94, "Hf": 0.04, "Lu": 0.01, "B": 0.0}, "lowest_empty_state_shares": {"Si": 0.0, "O": 0.4, "Hf": 0.6, "Lu": 0.0, "B": 0.0}, "threshold_shift_V": -0.964, "largest_force_left_eV_per_angstrom": 0.174, "dopants": {"B": {"effective_coordination_number": 2.91, "oxygen_bond_angstrom": 1.368, "share_of_its_oxygens_on_Si": 0.53, "share_of_its_oxygens_on_Hf": 0.33}, "Lu": {"effective_coordination_number": 5.04, "oxygen_bond_angstrom": 2.227, "share_of_its_oxygens_on_Si": 0.3, "share_of_its_oxygens_on_Hf": 0.6}}, "Si_O_Si_bridges": 44, "oxygens_on_one_Si": 9, "O_O_bonds": 0}, "structure_from_the_learned_potentials": {"cell_angstrom": [10.5, 10.5, 29.0], "elements": "Si Si Si O Si O Si O O O O Si Si Si Si O O Si O Si Si O O Si O Si O O Si O O Si O Si O Si Si O Si Si Si O O O O O O O O Si O O O O Si O O O O O O O O O O O O O O O O O O Hf Hf O O O O O O O O O Hf O O O O O O O O Hf O O O Hf O Hf O O Hf O Hf Hf Hf O O O Hf O O Hf Hf O O Hf O O Hf Hf O O O Hf Hf O O Hf Hf O Hf O O O O Hf Hf O O Hf O O Lu B O O O B O O B B B O O B O O Lu O O O", "tags": "10111100011101110101110110100110100001000111000001010100100100000101011121111211211122212221211122121122112222222211222211212111121121211212122111111111111111111111", "positions_angstrom": [[3.018, 6.703, 11.506], [4.583, 10.281, 6.326], [5.694, 5.996, 11.182], [0.217, 0.526, 11.613], [8.086, 8.682, 13.443], [8.208, 3.923, 10.305], [7.96, 3.932, 8.712], [3.571, 0.845, 5.568], [2.392, 4.998, 7.83], [2.511, 1.05, 12.725], [6.047, 6.913, 9.9], [7.429, 6.349, 13.476], [2.43, 1.911, 6.085], [3.872, 1.052, 11.862], [4.316, 3.326, 10.429], [3.417, 0.701, 10.28], [4.439, 0.126, 7.929], [1.545, 4.122, 11.415], [9.932, 1.533, 7.584], [9.323, 4.832, 11.029], [9.504, 10.153, 11.029], [4.519, 6.639, 12.094], [4.771, 2.489, 9.107], [1.041, 0.484, 12.991], [5.122, 4.672, 10.49], [3.667, 1.329, 8.731], [3.155, 6.584, 9.904], [2.744, 3.464, 5.657], [8.448, 7.494, 6.883], [8.933, 7.181, 13.505], [4.962, 0.291, 12.804], [3.612, 7.319, 6.613], [2.099, 5.501, 12.056], [7.721, 10.218, 6.145], [0.664, 5.128, 5.964], [2.115, 6.365, 8.662], [6.062, 6.389, 8.352], [10.048, 3.473, 18.227], [2.249, 4.91, 6.205], [8.604, 1.15, 8.438], [9.87, 1.815, 5.981], [2.683, 3.514, 10.449], [10.111, 8.805, 10.382], [9.053, 6.384, 10.59], [9.361, 3.34, 5.643], [0.924, 1.578, 5.516], [7.606, 2.42, 8.253], [9.434, 7.773, 8.161], [8.337, 8.736, 5.842], [9.904, 7.402, 9.639], [4.711, 6.505, 7.491], [4.587, 2.508, 11.776], [7.852, 10.403, 7.757], [8.525, 9.646, 12.232], [9.651, 4.77, 6.387], [9.295, 4.494, 7.959], [0.737, 6.567, 9.399], [6.132, 10.405, 5.799], [3.072, 6.178, 5.557], [9.385, 4.554, 12.644], [4.128, 8.732, 6.027], [7.008, 7.414, 7.577], [8.808, 6.131, 6.052], [6.715, 4.896, 8.341], [2.352, 7.602, 7.623], [8.336, 9.126, 15.003], [8.712, 0.802, 5.401], [2.356, 8.064, 12.079], [2.51, 1.845, 7.712], [8.827, 0.666, 9.964], [6.911, 5.563, 12.158], [0.252, 4.303, 10.477], [8.574, 1.736, 23.525], [3.17, 6.85, 19.496], [8.334, 0.141, 19.48], [4.755, 5.311, 15.452], [1.139, 9.45, 13.52], [8.544, 3.486, 21.571], [7.043, 10.257, 16.654], [4.271, 6.776, 17.797], [0.889, 8.722, 23.599], [4.092, 8.661, 19.898], [7.183, 5.295, 19.761], [0.608, 1.991, 16.28], [4.698, 5.224, 22.055], [8.577, 8.728, 23.535], [8.541, 10.475, 21.579], [9.455, 7.023, 17.868], [5.818, 3.477, 21.759], [3.328, 1.728, 23.537], [8.546, 6.986, 21.57], [2.28, 2.007, 18.839], [0.574, 6.98, 21.77], [3.622, 3.395, 19.313], [0.972, 3.349, 12.733], [9.673, 5.383, 19.919], [3.329, 8.719, 23.525], [7.288, 6.977, 23.152], [2.308, 8.167, 16.679], [9.954, 5.232, 22.056], [6.765, 0.038, 14.231], [9.601, 10.478, 17.879], [7.282, 3.482, 23.151], [3.294, 6.957, 21.577], [8.209, 7.142, 19.464], [3.377, 0.108, 19.381], [9.954, 8.727, 22.068], [3.288, 10.481, 21.581], [3.289, 3.468, 21.572], [3.327, 5.215, 23.531], [9.954, 1.729, 22.064], [0.887, 1.73, 23.594], [0.884, 5.23, 23.589], [7.285, 10.479, 23.159], [5.854, 8.961, 17.586], [6.867, 7.063, 17.818], [0.566, 3.479, 21.773], [2.038, 10.475, 23.169], [6.138, 8.725, 23.583], [0.567, 10.477, 21.785], [8.327, 3.567, 19.318], [5.876, 5.357, 18.246], [6.133, 5.228, 23.581], [1.531, 10.16, 18.674], [8.574, 5.236, 23.522], [0.436, 5.35, 18.278], [3.912, 7.004, 15.812], [5.26, 8.311, 15.766], [4.53, 1.694, 19.999], [2.037, 6.971, 23.162], [0.289, 8.741, 18.037], [1.321, 7.243, 18.969], [4.697, 1.729, 22.061], [9.666, 8.717, 19.872], [6.135, 1.734, 23.584], [9.855, 1.61, 19.972], [7.105, 9.026, 19.328], [4.705, 8.723, 22.059], [0.445, 1.571, 18.206], [5.813, 10.478, 21.775], [7.372, 1.825, 19.245], [2.038, 3.475, 23.16], [5.82, 6.974, 21.76], [4.557, 5.269, 19.932], [9.282, 6.557, 15.76], [1.862, 8.352, 13.302], [4.74, 3.707, 17.707], [4.453, 10.288, 17.831], [0.146, 8.319, 15.885], [1.444, 8.051, 15.67], [6.688, 7.832, 13.312], [2.079, 7.556, 14.447], [0.14, 2.181, 15.055], [5.7, 0.874, 13.863], [7.347, 10.042, 15.366], [0.456, 5.54, 16.326], [2.219, 4.886, 19.026], [10.282, 3.743, 13.324], [10.012, 3.347, 14.592], [7.49, 5.465, 14.809], [6.036, 3.704, 15.668], [0.194, 1.163, 14.146], [7.323, 4.132, 17.463], [5.548, 2.054, 14.47]]}, "structure_after_r2SCAN": {"cell_angstrom": [10.5, 10.5, 29.0], "elements": "Si Si Si O Si O Si O O O O Si Si Si Si O O Si O Si Si O O Si O Si O O Si O O Si O Si O Si Si O Si Si Si O O O O O O O O Si O O O O Si O O O O O O O O O O O O O O O O O O Hf Hf O O O O O O O O O Hf O O O O O O O O Hf O O O Hf O Hf O O Hf O Hf Hf Hf O O O Hf O O Hf Hf O O Hf O O Hf Hf O O O Hf Hf O O Hf Hf O Hf O O O O Hf Hf O O Hf O O Lu B O O O B O O B B B O O B O O Lu O O O", "tags": "10111100011101110101110110100110100001000111000001010100100100000101011121111211211122212221211122121122112222222211222211212111121121211212122111111111111111111111", "positions_angstrom": [[3.015, 6.661, 11.478], [4.583, 10.281, 6.326], [5.697, 5.994, 11.172], [0.167, 0.664, 11.593], [7.865, 8.955, 13.503], [8.219, 3.936, 10.301], [7.96, 3.932, 8.712], [3.571, 0.845, 5.568], [2.392, 4.998, 7.83], [2.569, 0.793, 12.734], [6.008, 6.921, 9.887], [7.437, 6.542, 13.402], [2.43, 1.911, 6.085], [3.902, 1.012, 11.861], [4.299, 3.331, 10.424], [3.442, 0.685, 10.273], [4.439, 0.126, 7.929], [1.538, 4.119, 11.343], [9.932, 1.533, 7.584], [9.34, 4.869, 10.988], [9.448, 10.244, 11.069], [4.504, 6.584, 12.095], [4.771, 2.489, 9.107], [1.021, 0.42, 12.938], [5.194, 4.619, 10.529], [3.667, 1.329, 8.731], [3.189, 6.499, 9.883], [2.744, 3.464, 5.657], [8.448, 7.494, 6.883], [8.84, 7.451, 13.419], [5.112, 0.347, 12.743], [3.612, 7.319, 6.613], [2.089, 5.473, 12.045], [7.721, 10.218, 6.145], [0.664, 5.128, 5.964], [2.115, 6.365, 8.662], [6.062, 6.389, 8.352], [10.163, 3.797, 18.101], [2.249, 4.91, 6.205], [8.604, 1.15, 8.438], [9.87, 1.815, 5.981], [2.679, 3.558, 10.356], [10.013, 8.879, 10.414], [9.053, 6.41, 10.544], [9.361, 3.34, 5.643], [0.924, 1.578, 5.516], [7.606, 2.42, 8.253], [9.434, 7.773, 8.161], [8.337, 8.736, 5.842], [9.904, 7.472, 9.656], [4.711, 6.505, 7.491], [4.45, 2.535, 11.806], [7.852, 10.403, 7.757], [8.43, 9.856, 12.27], [9.651, 4.77, 6.387], [9.295, 4.494, 7.959], [0.784, 6.698, 9.45], [6.132, 10.405, 5.799], [3.072, 6.178, 5.557], [9.448, 4.604, 12.593], [4.128, 8.732, 6.027], [7.008, 7.414, 7.577], [8.808, 6.131, 6.052], [6.715, 4.896, 8.341], [2.352, 7.602, 7.623], [8.267, 9.093, 15.139], [8.712, 0.802, 5.401], [2.359, 8.04, 11.984], [2.51, 1.845, 7.712], [8.782, 0.721, 9.969], [6.963, 5.682, 12.115], [0.262, 4.358, 10.396], [8.625, 2.089, 23.372], [3.24, 7.178, 19.337], [8.346, 0.446, 19.306], [4.971, 5.59, 15.522], [0.88, 9.332, 13.235], [8.594, 3.84, 21.418], [7.066, 10.428, 16.761], [4.48, 7.211, 17.702], [0.94, 9.075, 23.446], [4.264, 9.009, 19.668], [7.251, 5.603, 19.61], [0.807, 2.216, 16.184], [4.749, 5.578, 21.902], [8.628, 9.082, 23.382], [8.592, 10.829, 21.426], [9.577, 7.37, 17.801], [5.869, 3.831, 21.606], [3.379, 2.082, 23.384], [8.597, 7.34, 21.417], [2.337, 2.358, 18.767], [0.624, 7.334, 21.617], [3.7, 3.75, 19.171], [0.968, 3.276, 12.615], [9.752, 5.702, 19.772], [3.38, 9.073, 23.372], [7.338, 7.331, 22.999], [2.416, 8.225, 16.609], [10.005, 5.586, 21.904], [6.86, -0.014, 14.248], [9.672, 10.807, 17.749], [7.333, 3.835, 22.998], [3.345, 7.311, 21.424], [8.284, 7.45, 19.341], [3.444, 0.5, 19.232], [10.005, 9.081, 21.915], [3.339, 10.834, 21.428], [3.34, 3.822, 21.419], [3.378, 5.569, 23.378], [10.005, 2.083, 21.911], [0.938, 2.084, 23.441], [0.935, 5.583, 23.436], [7.336, 10.833, 23.006], [5.709, 9.147, 17.706], [7.051, 7.336, 17.61], [0.617, 3.833, 21.62], [2.089, 10.829, 23.016], [6.189, 9.079, 23.43], [0.618, 10.83, 21.632], [8.428, 3.861, 19.19], [5.988, 5.666, 18.076], [6.184, 5.582, 23.428], [1.621, 10.498, 18.522], [8.625, 5.59, 23.369], [0.497, 5.692, 18.1], [4.068, 7.293, 15.67], [5.319, 8.675, 15.733], [4.609, 2.057, 19.853], [2.088, 7.325, 23.009], [0.356, 9.078, 17.96], [1.383, 7.595, 18.933], [4.748, 2.083, 21.908], [9.712, 9.083, 19.743], [6.186, 2.088, 23.431], [9.862, 1.957, 19.822], [7.131, 9.278, 19.278], [4.756, 9.077, 21.906], [0.521, 1.887, 18.104], [5.864, 10.832, 21.622], [7.419, 2.149, 19.098], [2.089, 3.829, 23.007], [5.87, 7.327, 21.608], [4.626, 5.61, 19.772], [9.133, 6.934, 15.736], [1.788, 8.355, 13.17], [4.881, 3.964, 17.605], [4.496, 10.689, 17.671], [0.265, 8.612, 15.816], [1.519, 8.199, 15.612], [6.557, 7.959, 13.298], [2.154, 7.741, 14.373], [0.252, 2.202, 14.985], [5.85, 0.92, 13.803], [7.348, 10.07, 15.527], [0.344, 5.85, 16.163], [2.365, 5.278, 18.683], [10.297, 3.715, 13.231], [10.002, 3.26, 14.462], [7.531, 5.635, 14.718], [6.176, 3.865, 15.626], [0.356, 1.081, 14.212], [7.455, 4.422, 17.323], [5.778, 2.106, 14.389]]}, "run_times": ["melt and quench of 2 cells with the learned potential PET-MAD, 64 runs (164 atoms): 1,990 to 3,538 s each on 4 vCPUs (AMD EPYC, Intel Xeon).", "r²SCAN relaxation, 128 runs (164 atoms): 103 to 1,039 s each on 16 vCPUs (AMD EPYC, Intel Xeon).", "HSE06 single point, 4 runs (164 atoms): 439 to 869 s each on 16 vCPUs (AMD EPYC, Intel Xeon)."]}